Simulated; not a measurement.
{"formula": "Ca3Cu4Si2", "space_group": "C2/m", "property": "optical response and colour of a metal", "method": {"name": "r²SCAN", "program": "dft", "known_error": "In our tests on 21 metals, its reflectance near 633 nm missed the measured one by 4 percentage points in the median, but by 19 to 28 in copper, TiN and AuAl₂, and in an earlier test by 38 in VN."}, "notes": ["The spectrum is that of independent particles, without local fields or spin–orbit coupling. The free electrons' damping isn't calculated, but taken as 0.1 eV. The transitions between bands are smeared by 0.1 eV, and their lifetimes, which would smooth peaks and dips, are left out.", "A reflectance is a flat surface's at normal incidence, and the colour is that of its mirror reflection in daylight. They and ε are means over polarisations. The film is free-standing and has that mean ε, and the sunlight is AM1.5G. The sphere is far smaller than the wavelength, and a value for a range is a mean over photon energy. The dip is the lowest clear local minimum from 390 to 750 nm, and its place is only rough.", "r²SCAN puts the filled d bands of Cu too high, so any transitions from them begin too low, in a true metal by some tenths of an eV.", "The lowest plasmon is taken as the first energy at which ε₁ rises through zero with an ε₂ under 2, or under 5 if that zero is sharp. The strongest peak of energy loss can lie far higher. Over 8 eV ε₁ often grazes zero, so the plasmon can be many eV wide, and another zero could have counted. Its energy hasn't been tested against measurement."], "structure": {"cell": {"a": 10.819, "b": 4.071, "c": 8.548, "beta": 111.47}, "sites": [["Ca", "2a", 0, 0, 0], ["Ca", "4i", 0.3767, 0, 0.3054], ["Cu", "4i", 0.1628, 0, 0.4395], ["Cu", "4i", 0.2776, 0, 0.936], ["Si", "4i", 0.3468, 0, 0.7026]], "relaxed_in": "r²SCAN", "starting_structure": "a calculated one from the Alexandria database"}, "values": {"unscreened_plasma_energy_of_free_electrons_eV": 3.28, "least_unscreened_plasma_energy_over_polarisations_eV": 1.83, "polarisation_of_plasmon_and_onset": "in the direction in which the crystal conducts best", "lowest_plasmon_eV": 12.62, "interband_onset_eV": null, "reflectance_percent": {"450 nm": 52, "550 nm": 58, "633 nm": 56, "650 nm": 54}, "permittivity_at_633_nm": {"ε1": -2.5, "ε2": 19}, "dip_in_reflectance": {"wavelength_nm": 690, "reflectance_percent": 51}, "interband_ε2": {"0.5 eV": 56, "0.75 eV": 40, "1 eV": 31, "1.25 eV": 21, "1.5 eV": 17, "2 eV": 18, "3 eV": 7.0, "5 eV": 5.5}, "plasmonic_quality_−ε1/ε2_at_633_nm": 0.13, "colour_CIELAB": {"L*": 80, "a*": -2, "b*": 5, "C*": 5}, "sunlight_absorbed_by_an_opaque_piece_percent": 42, "daylight_through_a_10_nm_film_percent": 30, "width_of_hyperbolic_range_eV": 0.0, "absorption_of_a_small_sphere_in_water_um2_per_um3": {"400 to 700 nm": 25, "700 to 1350 nm": 6.5}, "mean_interband_ε2_from_800_to_2500_nm": 31}, "ground_state": {"method": "r²SCAN", "program": "dft", "energy_above_hull_meV_per_atom": 50, "magnetic_order": "none"}, "notes_on_the_results": {"notes": ["The free electrons' plasma energy is 3.28 eV (4.1 along b, 3.5 nearly perpendicular to the ab plane and 1.8 at 4° from a). The plasmon is given for light polarised in the direction in which the crystal conducts best. With the transitions between bands, the lowest plasmon lies at 12.62 eV, where that polarisation's ε₁ rises through zero and ε₂, with the free electrons' part, is 0.56.", "For light polarised in the direction in which the crystal conducts best, the ε₂ of the transitions between bands is already over 1 at 0.3 eV, the lowest energy that is looked at, so no onset is given. A clear window, in which it stays under 1 just above the plasmon, is looked for only where the plasmon lies under 5 eV.", "At 633 nm, by axis, ε is −9.3 + 22i along c, −4.1 + 16i along b and 5.8 + 18i perpendicular to the bc plane. Depending on the polarisation, the reflectance runs from 48 to 64%, a contrast of 16 points.", "The absorption of a small sphere of it in water has no strong, clear peak between 0.5 and 5 eV, but rises to 79 μm² per μm³ by 5 eV. The sphere's plasmon needs ε₁ near −3.5 and a small ε₂.", "From 0.3 eV, the lowest energy that is looked at, to 2.28 eV, ε₁ is negative for one polarisation and positive for another, and that is the widest of several such stretches. But to count as hyperbolic it has to be larger in size than ε₂ in both, and no such range is 0.05 eV wide. Within that stretch it comes nearest at 0.90 eV, where ε is −24 + 41i along b and 14 + 25i nearly perpendicular to the bc plane."]}, "run_times": {"this_property": ["r²SCAN single point with independent-particle optics (9 atoms, 384 k-points, 96-point k-mesh for the optics, 124 bands, k·p interpolation between the k-points): 92 s on 4 vCPUs (AMD EPYC)."]}}